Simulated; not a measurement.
{"series": "A free film of tetragonal (P4₂/nmc) HfO2 with (101) faces, at its crystal's own lattice, bare", "what_changes": "the thickness", "about": "These values are gathered from the members' own records, and the series may have further members that aren't given here. A pair of members is compared in the methods that have both. The methods disagree on it if two put it in opposite orders, each by more than any stated margin, and it's otherwise too close to tell if one is within that margin. Signs are counted likewise. A percentage is null where the mean size is within the margin. Agreement between methods doesn't show that they're right.", "quantities": [{"quantity": "the mean surface energy of its two faces, in J/m²", "methods_and_checks": ["Single points, in VASP unless another code is named, on r²SCAN+rVV10 structures that the learned potential PET-MAD searched, at 0 K with static nuclei. One-shot HSE06 is HSE06's energy and levels on r²SCAN+rVV10's orbitals, without self-consistency. r²SCAN+rVV10's bare surface energies, as means over Wulff shapes, against 17 measured on oxides, nearly all by calorimetry on powders: 28% off on average (our mark is 25%), and 7 are too large in size; the changes between them are 79% off (mark 50%), and 37 of 49 go the right way. This missed our marks. The measurements disagree too: monoclinic ZrO2 has 3.45 J/m² by its heat of solution (Radha et al., 2009), and 1.93 by that of adsorbing water (Drazin and Castro, 2015). r²SCAN+rVV10's shifts of the outer atoms, against 18 from diffraction on TiO2, Al2O3, MgO and ZnO: 64% off on average (our mark is 40%), and 12 are too large in size; 16 of 18 have the right sign. This missed our marks. A search with twice the effort, from another seed, found a lower form, by over 0.02 J/m², in 0 of 40 bare films that keep their phase. The largest gain was 0.00 J/m², or 0% of their mean surface energy. The records give the forms so found, but a film with no such start may have missed as much."], "members": [{"member": "2 layers", "r²SCAN+rVV10": 1.478, "r²SCAN": 1.249, "PBEsol": 1.178, "LDA": 1.413, "one-shot HSE06": 1.14, "HSE06": 1.137}, {"member": "3 layers", "note": "A film that we count as having left this phase is 0.05 J/m² lower in r²SCAN+rVV10.", "r²SCAN+rVV10": 1.543, "r²SCAN": 1.305, "PBEsol": 1.232, "LDA": 1.468, "one-shot HSE06": 1.193, "HSE06": 1.19}, {"member": "4 layers", "r²SCAN+rVV10": 1.552, "r²SCAN": 1.313, "PBEsol": 1.239, "LDA": 1.473, "one-shot HSE06": 1.2, "HSE06": 1.198}, {"member": "5 layers", "note": "A film that we count as having left this phase is 0.09 J/m² lower in r²SCAN+rVV10.", "r²SCAN+rVV10": 1.557, "r²SCAN": 1.316, "PBEsol": 1.242, "LDA": 1.477, "one-shot HSE06": 1.203}, {"member": "6 layers", "r²SCAN+rVV10": 1.558, "r²SCAN": 1.318, "PBEsol": 1.242, "LDA": 1.474, "one-shot HSE06": 1.201}, {"member": "8 layers", "r²SCAN+rVV10": 1.558, "r²SCAN": 1.317, "PBEsol": 1.241, "LDA": 1.472, "one-shot HSE06": 1.201}, {"member": "10 layers", "r²SCAN+rVV10": 1.557, "r²SCAN": 1.314, "PBEsol": 1.241, "LDA": 1.476, "one-shot HSE06": 1.196}], "agreement": {"margin": 0.02, "all methods": {"on_each_member's_sign": {"agree": 7, "disagree": 0}, "on_each_pair's_order": {"agree": 6, "disagree": 0, "too_close_to_tell": 15}}, "r²SCAN against r²SCAN+rVV10": {"on_each_member's_sign": {"agree": 7, "disagree": 0}, "on_each_pair's_order": {"agree": 6, "disagree": 0, "too_close_to_tell": 15}, "mean_difference": -0.239, "mean_absolute_difference_as_percent_of_the_mean_size": 15.5, "mean_absolute_difference_in_changes_between_members_as_percent_of_their_mean_size": 18.2}, "PBEsol against r²SCAN+rVV10": {"on_each_member's_sign": {"agree": 7, "disagree": 0}, "on_each_pair's_order": {"agree": 6, "disagree": 0, "too_close_to_tell": 15}, "mean_difference": -0.313, "mean_absolute_difference_as_percent_of_the_mean_size": 20.3, "mean_absolute_difference_in_changes_between_members_as_percent_of_their_mean_size": 23.3}, "LDA against r²SCAN+rVV10": {"on_each_member's_sign": {"agree": 7, "disagree": 0}, "on_each_pair's_order": {"agree": 6, "disagree": 0, "too_close_to_tell": 15}, "mean_difference": -0.0786, "mean_absolute_difference_as_percent_of_the_mean_size": 5.1, "mean_absolute_difference_in_changes_between_members_as_percent_of_their_mean_size": 30.2}, "one-shot HSE06 against r²SCAN+rVV10": {"on_each_member's_sign": {"agree": 7, "disagree": 0}, "on_each_pair's_order": {"agree": 6, "disagree": 0, "too_close_to_tell": 15}, "mean_difference": -0.353, "mean_absolute_difference_as_percent_of_the_mean_size": 22.9, "mean_absolute_difference_in_changes_between_members_as_percent_of_their_mean_size": 32.0}, "HSE06 against r²SCAN+rVV10": {"on_each_member's_sign": {"agree": 3, "disagree": 0}, "on_each_pair's_order": {"agree": 2, "disagree": 0, "too_close_to_tell": 1}, "mean_difference": -0.349, "mean_absolute_difference_as_percent_of_the_mean_size": 22.9, "mean_absolute_difference_in_changes_between_members_as_percent_of_their_mean_size": 17.6}}}, {"quantity": "the film's energy over the compound's usual crystal, in meV per cation", "methods_and_checks": ["Single points, in VASP unless another code is named, on r²SCAN+rVV10 structures that the learned potential PET-MAD searched, at 0 K with static nuclei. One-shot HSE06 is HSE06's energy and levels on r²SCAN+rVV10's orbitals, without self-consistency. r²SCAN+rVV10's bare surface energies, as means over Wulff shapes, against 17 measured on oxides, nearly all by calorimetry on powders: 28% off on average (our mark is 25%), and 7 are too large in size; the changes between them are 79% off (mark 50%), and 37 of 49 go the right way. This missed our marks. The measurements disagree too: monoclinic ZrO2 has 3.45 J/m² by its heat of solution (Radha et al., 2009), and 1.93 by that of adsorbing water (Drazin and Castro, 2015). r²SCAN+rVV10's shifts of the outer atoms, against 18 from diffraction on TiO2, Al2O3, MgO and ZnO: 64% off on average (our mark is 40%), and 12 are too large in size; 16 of 18 have the right sign. This missed our marks. A search with twice the effort, from another seed, found a lower form, by over 0.02 J/m², in 0 of 40 bare films that keep their phase. The largest gain was 0.00 J/m², or 0% of their mean surface energy. The records give the forms so found, but a film with no such start may have missed as much."], "members": [{"member": "2 layers", "r²SCAN+rVV10": 1158.7, "r²SCAN": 1018.4, "PBEsol": 956.5, "LDA": 1100.3, "one-shot HSE06": 950.9, "HSE06": 948.2}, {"member": "3 layers", "note": "A film that we count as having left this phase is 0.05 J/m² lower in r²SCAN+rVV10.", "r²SCAN+rVV10": 845.3, "r²SCAN": 754.5, "PBEsol": 707.6, "LDA": 797.5, "one-shot HSE06": 710.1, "HSE06": 708.2}, {"member": "4 layers", "r²SCAN+rVV10": 669.2, "r²SCAN": 605.3, "PBEsol": 566.8, "LDA": 628.5, "one-shot HSE06": 574.1, "HSE06": 572.5}, {"member": "5 layers", "note": "A film that we count as having left this phase is 0.09 J/m² lower in r²SCAN+rVV10.", "r²SCAN+rVV10": 562.2, "r²SCAN": 514.6, "PBEsol": 481.3, "LDA": 526.8, "one-shot HSE06": 491.0}, {"member": "6 layers", "r²SCAN+rVV10": 490.1, "r²SCAN": 453.9, "PBEsol": 423.6, "LDA": 457.3, "one-shot HSE06": 434.7}, {"member": "8 layers", "r²SCAN+rVV10": 399.4, "r²SCAN": 377.2, "PBEsol": 351.3, "LDA": 371.3, "one-shot HSE06": 364.9}, {"member": "10 layers", "r²SCAN+rVV10": 345.0, "r²SCAN": 330.9, "PBEsol": 307.9, "LDA": 320.5, "one-shot HSE06": 322.4}], "agreement": {"margin": 3.0, "all methods": {"on_each_member's_sign": {"agree": 7, "disagree": 0}, "on_each_pair's_order": {"agree": 21, "disagree": 0}}, "r²SCAN against r²SCAN+rVV10": {"on_each_member's_sign": {"agree": 7, "disagree": 0}, "on_each_pair's_order": {"agree": 21, "disagree": 0}, "mean_difference": -59.3, "mean_absolute_difference_as_percent_of_the_mean_size": 9.3, "mean_absolute_difference_in_changes_between_members_as_percent_of_their_mean_size": 15.5}, "PBEsol against r²SCAN+rVV10": {"on_each_member's_sign": {"agree": 7, "disagree": 0}, "on_each_pair's_order": {"agree": 21, "disagree": 0}, "mean_difference": -96.4, "mean_absolute_difference_as_percent_of_the_mean_size": 15.1, "mean_absolute_difference_in_changes_between_members_as_percent_of_their_mean_size": 20.2}, "LDA against r²SCAN+rVV10": {"on_each_member's_sign": {"agree": 7, "disagree": 0}, "on_each_pair's_order": {"agree": 21, "disagree": 0}, "mean_difference": -38.2, "mean_absolute_difference_as_percent_of_the_mean_size": 6.0, "mean_absolute_difference_in_changes_between_members_as_percent_of_their_mean_size": 4.2}, "one-shot HSE06 against r²SCAN+rVV10": {"on_each_member's_sign": {"agree": 7, "disagree": 0}, "on_each_pair's_order": {"agree": 21, "disagree": 0}, "mean_difference": -88.8, "mean_absolute_difference_as_percent_of_the_mean_size": 13.9, "mean_absolute_difference_in_changes_between_members_as_percent_of_their_mean_size": 22.7}, "HSE06 against r²SCAN+rVV10": {"on_each_member's_sign": {"agree": 3, "disagree": 0}, "on_each_pair's_order": {"agree": 3, "disagree": 0}, "mean_difference": -148.0, "mean_absolute_difference_as_percent_of_the_mean_size": 16.6, "mean_absolute_difference_in_changes_between_members_as_percent_of_their_mean_size": 23.2}}}, {"quantity": "the film's gap, in eV", "methods_and_checks": ["Single points, in VASP unless another code is named, on r²SCAN+rVV10 structures that the learned potential PET-MAD searched, at 0 K with static nuclei. One-shot HSE06 is HSE06's energy and levels on r²SCAN+rVV10's orbitals, without self-consistency. The crystals' ionisation energies in HSE06, one-shot or self-consistent, against 9 from photoemission on oxides and GaN: 7% off on average (our mark is 10%), and 3 are too large in size; the changes between them are 71% off (mark 50%), and 24 of 27 go the right way. This missed our marks. A search with twice the effort, from another seed, found a lower form, by over 0.02 J/m², in 0 of 40 bare films that keep their phase. The largest gain was 0.00 J/m², or 0% of their mean surface energy. The records give the forms so found, but a film with no such start may have missed as much. One-shot gaps are wider than self-consistent ones by 10% in TiO2, 32% in CeO2, and within 5% of them in our other compounds that had both."], "members": [{"member": "2 layers", "r²SCAN+rVV10": 4.97, "one-shot HSE06": 6.24, "HSE06": 6.09}, {"member": "3 layers", "note": "A film that we count as having left this phase is 0.05 J/m² lower in r²SCAN+rVV10.", "r²SCAN+rVV10": 4.82, "one-shot HSE06": 6.1, "HSE06": 5.98}, {"member": "4 layers", "r²SCAN+rVV10": 4.79, "one-shot HSE06": 6.03, "HSE06": 5.9}, {"member": "5 layers", "note": "A film that we count as having left this phase is 0.09 J/m² lower in r²SCAN+rVV10.", "r²SCAN+rVV10": 4.77, "one-shot HSE06": 6.0}, {"member": "6 layers", "r²SCAN+rVV10": 4.76, "one-shot HSE06": 5.97}, {"member": "8 layers", "r²SCAN+rVV10": 4.74, "one-shot HSE06": 5.95}, {"member": "10 layers", "r²SCAN+rVV10": 4.73, "one-shot HSE06": 5.95}], "agreement": {"margin": 0.05, "all methods": {"on_each_member's_sign": {"agree": 7, "disagree": 0}, "on_each_pair's_order": {"agree": 10, "disagree": 0, "too_close_to_tell": 11}}, "one-shot HSE06 against r²SCAN+rVV10": {"on_each_member's_sign": {"agree": 7, "disagree": 0}, "on_each_pair's_order": {"agree": 10, "disagree": 0, "too_close_to_tell": 11}, "mean_difference": 1.24, "mean_absolute_difference_as_percent_of_the_mean_size": 25.8, "mean_absolute_difference_in_changes_between_members_as_percent_of_their_mean_size": 38.5}, "HSE06 against r²SCAN+rVV10": {"on_each_member's_sign": {"agree": 3, "disagree": 0}, "on_each_pair's_order": {"agree": 2, "disagree": 0, "too_close_to_tell": 1}, "mean_difference": 1.13, "mean_absolute_difference_as_percent_of_the_mean_size": 23.3, "mean_absolute_difference_in_changes_between_members_as_percent_of_their_mean_size": 27.8}}}, {"quantity": "the crystal's ionisation energy through the film's faces, as their mean, in eV", "methods_and_checks": ["Single points, in VASP unless another code is named, on r²SCAN+rVV10 structures that the learned potential PET-MAD searched, at 0 K with static nuclei. One-shot HSE06 is HSE06's energy and levels on r²SCAN+rVV10's orbitals, without self-consistency. The crystals' ionisation energies in HSE06, one-shot or self-consistent, against 9 from photoemission on oxides and GaN: 7% off on average (our mark is 10%), and 3 are too large in size; the changes between them are 71% off (mark 50%), and 24 of 27 go the right way. This missed our marks. A search with twice the effort, from another seed, found a lower form, by over 0.02 J/m², in 0 of 40 bare films that keep their phase. The largest gain was 0.00 J/m², or 0% of their mean surface energy. The records give the forms so found, but a film with no such start may have missed as much. One-shot gaps are wider than self-consistent ones by 10% in TiO2, 32% in CeO2, and within 5% of them in our other compounds that had both."], "members": [{"member": "2 layers", "r²SCAN+rVV10": 7.73, "one-shot HSE06": 8.44, "HSE06": 8.41}, {"member": "3 layers", "note": "A film that we count as having left this phase is 0.05 J/m² lower in r²SCAN+rVV10.", "r²SCAN+rVV10": 7.7, "one-shot HSE06": 8.41, "HSE06": 8.37}, {"member": "4 layers", "r²SCAN+rVV10": 7.69, "one-shot HSE06": 8.39, "HSE06": 8.35}, {"member": "5 layers", "note": "A film that we count as having left this phase is 0.09 J/m² lower in r²SCAN+rVV10.", "r²SCAN+rVV10": 7.68, "one-shot HSE06": 8.38}, {"member": "6 layers", "r²SCAN+rVV10": 7.65, "one-shot HSE06": 8.36}, {"member": "8 layers", "r²SCAN+rVV10": 7.64, "one-shot HSE06": 8.35}, {"member": "10 layers", "r²SCAN+rVV10": 7.62, "one-shot HSE06": 8.33}], "agreement": {"margin": 0.05, "all methods": {"on_each_member's_sign": {"agree": 7, "disagree": 0}, "on_each_pair's_order": {"agree": 6, "disagree": 0, "too_close_to_tell": 15}}, "one-shot HSE06 against r²SCAN+rVV10": {"on_each_member's_sign": {"agree": 7, "disagree": 0}, "on_each_pair's_order": {"agree": 6, "disagree": 0, "too_close_to_tell": 15}, "mean_difference": 0.707, "mean_absolute_difference_as_percent_of_the_mean_size": 9.2, "mean_absolute_difference_in_changes_between_members_as_percent_of_their_mean_size": null}, "HSE06 against r²SCAN+rVV10": {"on_each_member's_sign": {"agree": 3, "disagree": 0}, "on_each_pair's_order": {"agree": 0, "disagree": 0, "too_close_to_tell": 3}, "mean_difference": 0.67, "mean_absolute_difference_as_percent_of_the_mean_size": 8.7, "mean_absolute_difference_in_changes_between_members_as_percent_of_their_mean_size": null}}}, {"quantity": "the mean surface stress, in N/m", "methods_and_checks": ["Single points, in VASP unless another code is named, on r²SCAN+rVV10 structures that the learned potential PET-MAD searched, at 0 K with static nuclei. One-shot HSE06 is HSE06's energy and levels on r²SCAN+rVV10's orbitals, without self-consistency. It hasn't been checked against measurements. A search with twice the effort, from another seed, found a lower form, by over 0.02 J/m², in 0 of 40 bare films that keep their phase. The largest gain was 0.00 J/m², or 0% of their mean surface energy. The records give the forms so found, but a film with no such start may have missed as much."], "members": [{"member": "2 layers", "r²SCAN+rVV10": 6.0}, {"member": "3 layers", "note": "A film that we count as having left this phase is 0.05 J/m² lower in r²SCAN+rVV10.", "r²SCAN+rVV10": 5.76}, {"member": "4 layers", "r²SCAN+rVV10": 5.72}, {"member": "5 layers", "note": "A film that we count as having left this phase is 0.09 J/m² lower in r²SCAN+rVV10.", "r²SCAN+rVV10": 5.72}, {"member": "6 layers", "r²SCAN+rVV10": 5.62}, {"member": "8 layers", "r²SCAN+rVV10": 5.56}, {"member": "10 layers", "r²SCAN+rVV10": 5.7}]}]}